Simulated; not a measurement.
{"formula": "GaCr4S8", "space_group": "F-43m", "property": "optical response and colour of a metal", "method": {"name": "r²SCAN", "program": "dft", "known_error": "In our tests on 21 metals, its reflectance near 633 nm missed the measured one by 4 percentage points in the median, but by 19 to 28 in copper, TiN and AuAl₂, and in an earlier test by 38 in VN."}, "notes": ["The spectrum is that of independent particles, without local fields or spin–orbit coupling. The free electrons' damping isn't calculated, but taken as 0.1 eV. The transitions between bands are smeared by 0.1 eV, and their lifetimes, which would smooth peaks and dips, are left out.", "A reflectance is a flat surface's at normal incidence, and the colour is that of its mirror reflection in daylight. They and ε are means over polarisations. The film is free-standing and has that mean ε, and the sunlight is AM1.5G. The sphere is far smaller than the wavelength, and a value for a range is a mean over photon energy.", "These are the figures of the magnetic order that is given, and can change much with that order. The plasma energy and colour can be far off if the moments are false.", "The lowest plasmon is taken as the first energy at which ε₁ rises through zero with an ε₂ under 2, or under 5 if that zero is sharp. The strongest peak of energy loss can lie far higher. Over 8 eV ε₁ often grazes zero, so the plasmon can be many eV wide, and another zero could have counted. Its energy hasn't been tested against measurement.", "The remaining notes are on the crystal's structure and ground state.", "Without a U, r²SCAN can turn an insulating sulfide or selenide with moments into a metal, as r²SCAN did GaV₄S₈ in our tests, though most such metals had no gap in HSE06 either.", "r²SCAN can give a metal moments that are too large, or that the real one lacks, and can choose the wrong order."], "structure": {"cell": {"a": 9.879}, "sites": [["Ga", "4a", 0, 0, 0], ["Cr", "16e", 0.3825, 0.3825, 0.3825], ["S", "16e", 0.134, 0.134, 0.134], ["S", "16e", 0.6189, 0.6189, 0.6189]], "relaxed_in": "r²SCAN", "starting_structure": "a calculated one from the Materials Project"}, "values": {"unscreened_plasma_energy_of_free_electrons_eV": 0.8, "lowest_plasmon_eV": 20.6, "interband_onset_eV": null, "reflectance_percent": {"450 nm": 32, "550 nm": 32, "633 nm": 30, "650 nm": 30}, "permittivity_at_633_nm": {"ε1": 10, "ε2": 4.4}, "interband_ε2": {"0.5 eV": 6.8, "0.75 eV": 6.3, "1 eV": 3.2, "1.25 eV": 1.9, "1.5 eV": 2.8, "2 eV": 4.4, "3 eV": 6.9, "5 eV": 7.4}, "colour_CIELAB": {"L*": 63, "a*": -3, "b*": 0, "C*": 3}, "sunlight_absorbed_by_an_opaque_piece_percent": 71, "daylight_through_a_10_nm_film_percent": 51, "absorption_of_a_small_sphere_in_water_um2_per_um3": {"400 to 700 nm": 7.6, "700 to 1350 nm": 2.3}, "mean_interband_ε2_from_800_to_2500_nm": 3.7}, "ground_state": {"method": "r²SCAN", "program": "dft", "energy_above_hull_meV_per_atom": 13, "magnetic_order": "ferromagnetic"}, "notes_on_the_results": {"notes": ["The mean ε₁ first rises through zero at 0.18 eV, but with an ε₂ of 28 that is too damped to count as a plasmon. The lowest zero that is sharp, or has little loss, is the plasmon at 20.60 eV.", "Up to 8 eV, the mean ε₂ of the transitions between bands has a local peak of 10 at 4.3 eV. It is already over 1 at 0.3 eV, the lowest energy that is looked at, so no onset is given. A clear window, in which it stays under 1 just above the plasmon, is looked for only where the plasmon lies under 5 eV.", "Between 0.5 and 5 eV, a small sphere of it in water absorbs with its most prominent peak at 0.80 eV, where its cross-section for each volume is 4.1 μm² per μm³ and ε is 5.6 + 5.4i. By 5 eV that cross-section has risen further, to 48. The sphere's plasmon needs ε₁ near −3.5 and a small ε₂.", "The remaining notes are on the crystal's structure and ground state.", "The ground state's Fermi level lies less than 0.1 eV below a gap of about 0.5 eV, with 1 hole between them for every 13 atoms."]}, "run_times": {"this_property": ["r²SCAN single point with independent-particle optics (13 atoms, 8×8×8 k-mesh, 156 bands, k·p interpolation between the k-points, spin-polarised): 41 s on 16 vCPUs (AMD EPYC)."]}}